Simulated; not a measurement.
{"formula": "ZnBeTe2", "space_group": "Pmn2_1", "property": "point defect", "of": {"defect": "Zn on Be's site"}, "method": {"name": "DD-RSH-CAM supercell at one k-point, with the atoms held where r²SCAN+rVV10 left them after a search in PBEsol, and corrected for its size", "program": "VASP 6.6.1, with our DFT code for the band gap and the permittivities, and pydefect 0.10.1 for the correction"}, "notes": ["Charges from +2 to −2 were calculated, in a supercell of 48 atoms whose images lie 10.2 Å apart. There, at one mean-value k-point, away from Γ, VASP relaxed 15 defect structures with PBEsol, and then, with r²SCAN+rVV10, the best at each charge that the defect held. A relaxation stops, often at its first step in the second functional, once it is predicted to gain under 4 meV more in the first or 8 meV in the second, and that gain is counted. One that runs out of steps may have up to 50 meV left. The size correction (after Kumagai and Oba) uses a static permittivity of 9.2 to 9.4 by axis.", "An electron that might trap itself beside it wasn't sought. Only the nearest neighbours are listed, so longer bonds may be left out.", "The remaining notes are on the crystal's structure and ground state.", "The gap in r²SCAN+rVV10 is typically 20 to 30% too narrow, by our tests.", "With spin–orbit coupling a gap in r²SCAN+rVV10 is usually too narrow, so it needn't be nearer the real one than the gap without."], "values": {"host_band_gap_eV": 2.87, "stable_charges": [0], "transition_levels": []}, "structure": {"cell": {"a": 4.134, "b": 8.298, "c": 5.859}, "sites": [["Zn", "2a", 0, 0.1342, 0], ["Be", "2a", 0, 0.6169, 0.0014], ["Te", "2a", 0, 0.3887, 0.2672], ["Te", "2a", 0, 0.8625, 0.229]], "relaxed_in": "r²SCAN+rVV10", "starting_structure": "a calculated one from the Alexandria database"}, "ground_state": {"method": "r²SCAN+rVV10", "program": "our DFT code", "energy_above_hull_meV_per_atom": 13, "magnetic_order": "none"}, "notes_on_the_results": {"notes": ["VASP then ran DD-RSH-CAM on one of the defect's structures and on the perfect cell, with the atoms held. Those are the states that were stable in r²SCAN or might become so, and the hybrid hasn't tested any other charge. The valence-band top is the perfect cell's highest level, moved by r²SCAN's step from its k-point to the true top, and the gap of 2.9 eV is DD-RSH-CAM's by our DFT code. These values leave out spin–orbit coupling, which narrows the ground state's gap by 0.25 eV. DD-RSH-CAM's share of exact exchange falls from 100% at short range to 14% at long range, which is the inverse of the crystal's electronic permittivity, and is half way between at 0.4 Å.", "The defect is neutral at every Fermi level, with no level found in the gap. No positive state was found to be stable in the gap. No negative state was found to be stable in the gap.", "Counting from the valence-band top, the study from r²SCAN+rVV10's energies, in HSE06's gap of 2.6 eV, has no level in the gap.", "At a charge of 0, it has 4 Te at 2.61 Å, where Be had 4 Te at 2.44 to 2.48 Å."], "on_the_method": {"known_error": "This sort of defect wasn't checked systematically, but donors' levels deeper than 0.1 eV were 0.4 eV from measured ones on average, and anion vacancies' 0.2 eV."}}, "run_times": {"this_property": ["Our DFT code, r²SCAN DFPT permittivity and Born charges with their ground state (8 atoms, 80 k-points, 350-point k-mesh for the density and further k-points of its own for the field's response): 47 s on 16 vCPUs (AMD EPYC).", "Our DFT code, RPA@r²SCAN dielectric matrix at one q-point with its ground state (8 atoms, 4 k-points, 838 empty bands, 150 eV screening cutoff): 28 s on 16 vCPUs (Intel Xeon).", "Our DFT code, DD-RSH-CAM single point (8 atoms, 64 k-points): 49 s on 16 vCPUs (Intel Xeon).", "Our DFT code, DD-RSH-CAM's screened stand-in single point with band energies (8 atoms, 64 k-points, bands at 1 k-point): 76 s on 16 vCPUs (Intel Xeon).", "Our DFT code, r²SCAN single point, 2 runs (8 atoms): 7 s (48 k-points) and 15 s (210 k-points) on 4 vCPUs (AMD EPYC).", "Our DFT code, r²SCAN single point with band energies, 2 runs (8 atoms, 48 k-points): 13 s (bands at 18 k-points) and 26 s (bands at 87 k-points) on 4 vCPUs (AMD EPYC).", "Our DFT code, HSE06 single point with band energies (8 atoms, 64 k-points, bands at 1 k-point): 46 s on 16 vCPUs (Intel Xeon).", "Our DFT code, r²SCAN single point with band energies (8 atoms, 108 k-points, bands at 4 k-points): 11 s on 4 vCPUs (Intel Xeon).", "Our DFT code, r²SCAN DFPT Γ-point phonons, permittivity and Born charges with their ground state (8 atoms, 80 k-points, 350-point k-mesh for the density and further k-points of its own for the field's response): 74 s on 16 vCPUs (Intel Xeon).", "pydefect, finite-size charge corrections, 12 runs: 1 to 3 s each on 4 vCPUs (AMD EPYC), summing to 25 s.", "Its runs, timed or not, include those on the perfect crystal, and the semilocal search for the defect's structures."]}}